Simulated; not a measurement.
{"formula": "K2Nd(NO3)5·2H2O", "space_group": "Fdd2", "property": "electric field gradients and quadrupole couplings", "method": {"name": "r²SCAN", "program": "our DFT code", "known_error": "In our tests on 74 crystals, 83 quadrupole couplings of various elements lay typically 10% from the measured ones, and within 25% four times in five, though small ones can be far off."}, "notes": ["The gradients are for atoms at rest. Vzz is the tensor's principal value of largest size. A coupling is the size of eQVzz/h, for the isotope's tabulated quadrupole moment Q (Stone, IAEA, INDC(NDS)-0833, 2021). A site's number counts its element's sites in the structure's order.", "Our tests had no ²H, and no ¹⁴N in a molecule. Where water or a CH₃, NH₃ or NH₄ group turns, a measured coupling is an average, and can be far smaller.", "Any hyperfine field from the 4f moments of Nd is left out.", "The remaining notes are on the crystal's structure and ground state.", "Nd is calculated as trivalent, with its 4f electrons held in the core, so their moment and levels are left out. Its PAW file is pslibrary's, regenerated with an added f projector that was set by agreement with VASP.", "The gap in r²SCAN is usually too narrow, but the 4f levels that are left out, above all Pr's and Tb's, can really lie inside a wide gap, and make the real one narrower still."], "caution": "Some of these results are doubtful; see the notes after them.", "structure": {"cell": {"a": 11.202, "b": 21.241, "c": 12.25}, "sites": [["K", "16b", 0.057, 0.1019, 0], ["Nd", "8a", 0, 0, 0.5156], ["N", "8a", 0, 0, 0.7678], ["N", "16b", 0.0106, 0.24, 0.3253], ["N", "16b", 0.0571, 0.0742, 0.3084], ["H", "16b", 0.0364, 0.3543, 0.9734], ["H", "16b", 0.0651, 0.141, 0.5558], ["O", "8a", 0, 0, 0.8685], ["O", "16b", 0.012, 0.3777, 0.0379], ["O", "16b", 0.0294, 0.2114, 0.7775], ["O", "16b", 0.0437, 0.4549, 0.2141], ["O", "16b", 0.0487, 0.4394, 0.8373], ["O", "16b", 0.0667, 0.2999, 0.8566], ["O", "16b", 0.0772, 0.1019, 0.2222], ["O", "16b", 0.1172, 0.232, 0.3407], ["O", "16b", 0.1101, 0.3085, 0.6219]], "relaxed_in": "r²SCAN", "starting_structure": "a calculated one from the Materials Project"}, "values": {"sites": {"K": {"Vzz_1e21_V_per_m2": 0.97, "asymmetry": 0.63, "isotope": "39K", "quadrupole_coupling_size_MHz": 1.41, "highest_NQR_line_MHz": 0.75}, "Nd": {"Vzz_1e21_V_per_m2": null}, "N1": {"Vzz_1e21_V_per_m2": 0.3, "asymmetry": 0.97, "isotope": "14N", "quadrupole_coupling_size_MHz": 0.146, "highest_NQR_line_MHz": 0.145}, "N2": {"Vzz_1e21_V_per_m2": 0.59, "asymmetry": 0.49, "Vzz_axis": "at 80° to its shortest bond (to O)", "isotope": "14N", "quadrupole_coupling_size_MHz": 0.292, "highest_NQR_line_MHz": 0.254}, "N3": {"Vzz_1e21_V_per_m2": -0.58, "asymmetry": 0.91, "Vzz_axis": "at 86° to its shortest bond (to O)", "isotope": "14N", "quadrupole_coupling_size_MHz": 0.285, "highest_NQR_line_MHz": 0.278}, "H1": {"Vzz_1e21_V_per_m2": 3.76, "asymmetry": 0.11, "isotope": "2H", "quadrupole_coupling_size_MHz": 0.26, "highest_NQR_line_MHz": 0.202}, "H2": {"Vzz_1e21_V_per_m2": 3.7, "asymmetry": 0.12, "isotope": "2H", "quadrupole_coupling_size_MHz": 0.255, "highest_NQR_line_MHz": 0.199}, "O1": {"Vzz_1e21_V_per_m2": 20.9, "asymmetry": 0.94, "isotope": "17O", "quadrupole_coupling_size_MHz": 12.9, "highest_NQR_line_MHz": 3.45}, "O2": {"Vzz_1e21_V_per_m2": -13.6, "asymmetry": 0.77, "isotope": "17O", "quadrupole_coupling_size_MHz": 8.41, "highest_NQR_line_MHz": 2.31}, "O3": {"Vzz_1e21_V_per_m2": 21.7, "asymmetry": 0.64, "isotope": "17O", "quadrupole_coupling_size_MHz": 13.4, "highest_NQR_line_MHz": 3.77}, "O4": {"Vzz_1e21_V_per_m2": 21.4, "asymmetry": 0.68, "isotope": "17O", "quadrupole_coupling_size_MHz": 13.2, "highest_NQR_line_MHz": 3.69}, "O5": {"Vzz_1e21_V_per_m2": 21.8, "asymmetry": 0.57, "isotope": "17O", "quadrupole_coupling_size_MHz": 13.5, "highest_NQR_line_MHz": 3.83}, "O6": {"Vzz_1e21_V_per_m2": 21.7, "asymmetry": 0.56, "isotope": "17O", "quadrupole_coupling_size_MHz": 13.4, "highest_NQR_line_MHz": 3.82}, "O7": {"Vzz_1e21_V_per_m2": 20.8, "asymmetry": 0.95, "isotope": "17O", "quadrupole_coupling_size_MHz": 12.9, "highest_NQR_line_MHz": 3.44}, "O8": {"Vzz_1e21_V_per_m2": -20.8, "asymmetry": 0.93, "isotope": "17O", "quadrupole_coupling_size_MHz": 12.9, "highest_NQR_line_MHz": 3.44}, "O9": {"Vzz_1e21_V_per_m2": 21.1, "asymmetry": 0.7, "isotope": "17O", "quadrupole_coupling_size_MHz": 13.1, "highest_NQR_line_MHz": 3.64}}}, "ground_state": {"method": "r²SCAN", "program": "our DFT code", "energy_above_hull_meV_per_atom": 0, "magnetic_order_without_4f_moments": "none"}, "notes_on_the_results": {"notes": ["In 10²¹ V/m², Vzz comes out as −1.55 (asymmetry 0.68) at Nd. That isn't given as a value, since the 4f electrons are frozen as a round shell, which leaves out their own gradient.", "By Löwdin's projections, N1's p orbital along the axis of Vzz holds 0.99 electrons, and the two across it 1.06 each on average; N2's p orbital along the axis of Vzz holds 0.98 electrons, and the two across it 1.07 each on average; N3's p orbital along the axis of Vzz holds 1.15 electrons, and the two across it 0.98 each on average. These counts move charge from anions to cations, so they compare only between sites with like neighbours, and to about 0.03 electron. In our tests an imbalance of under 0.2 electron followed the gradient poorly.", "Where the asymmetry is near 1, Vzz's sign and axis say little."]}, "run_times": {"this_property": ["Our DFT code, r²SCAN single point with electric field gradients (58 atoms, 63 k-points): 44 s on 16 vCPUs (AMD EPYC).", "Our DFT code, r²SCAN single point (58 atoms, 63 k-points): 61 s on 16 vCPUs (AMD EPYC).", "Together these used 28 vCPU-minutes."]}}